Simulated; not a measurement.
{"formula": "LiYSiO4", "space_group": "P2_1/c", "property": "Seebeck coefficient against doping and temperature", "of": {"carriers": "electrons"}, "method": {"name": "Boltzmann equation at a constant relaxation time, on HSE06's bands with spin–orbit coupling, as our own script fitted them to its levels and r²SCAN's", "program": "The DFT code and BoltzTraP2 26.3.1", "known_error": "In our only tests with gaps over 1 eV in r²SCAN, on three oxides and TiCoSb, whose gaps reach 2.2 eV, it fell short of all 14 measured coefficients, typically by a third. Our checks add no k-points between the lines that a note describes, so a value can occasionally be off by several times what they show, above all where many bands cross near an edge, as in a supercell."}, "notes": ["Each mass is that of one parabolic band with as many electrons and the same conductivity or Seebeck coefficient.", "The values without an axis are for grains of all orientations side by side. In so low a symmetry the axes are the conductivity's principal ones, which are found anew at each doping and temperature.", "While one sign of carrier conducts, the coefficient depends on how the relaxation time changes with energy, and not on its length. The second set of values has scattering in proportion to the density of states, which in doped crystals missed measurements by more, nearly always falling short, and sometimes had the wrong sign.", "The highest power factor is sought among the dopings of 10¹⁷ to 10²¹ per cm³ that give the coefficient the carriers' own sign, and leave the Fermi level within 0.5 eV of the gap.", "Doping only moves the Fermi level in the static crystal's bands, which is crude at 10²¹ per cm³. Phonon drag and polarons are left out, and whether the crystal can be so doped or so heated isn't calculated.", "The remaining notes are on the crystal's structure and ground state.", "The gap in r²SCAN is typically 20 to 30% too narrow, by our tests."], "caution": "Some of these results are doubtful; see the notes after them.", "structure": {"cell": {"a": 5.405, "b": 6.181, "c": 10.835, "beta": 113.59}, "sites": [["Li", "4e", 0.0799, 0.1337, 0.4305], ["Y", "4e", 0.4465, 0.6177, 0.6523], ["Si", "4e", 0.0947, 0.6512, 0.3588], ["O", "4e", 0.1843, 0.6633, 0.9747], ["O", "4e", 0.2252, 0.0713, 0.9447], ["O", "4e", 0.2312, 0.1402, 0.2236], ["O", "4e", 0.2393, 0.6613, 0.2518]], "relaxed_in": "r²SCAN", "starting_structure": "a calculated one from the Materials Project"}, "values": {"net_doping_per_cm3": [1e+18, 1e+19, 1e+20, 1e+21], "seebeck_coefficient_microvolt_per_K": {"300 K": [-422, -230, -79, null], "600 K": [-514, -318, -140, -28], "900 K": [-567, -370, -182, -47]}, "seebeck_coefficient_with_scattering_by_density_of_states_microvolt_per_K": {"300 K": [-376, -187, -50, null], "600 K": [-463, -268, -97, 18], "900 K": [-513, -316, -132, 14]}, "seebeck_coefficient_by_axis_microvolt_per_K": {"best conducting": {"300 K": [-423, -231, -80, null], "600 K": [-515, -319, -141, -22], "900 K": [-568, -370, -183, -39]}, "second": {"300 K": [-423, -231, -80, null], "600 K": [-514, -318, -140, -34], "900 K": [-568, -371, -184, -54]}, "third": {"300 K": [-421, -229, -78, null], "600 K": [-511, -315, -137, -28], "900 K": [-564, -367, -180, -46]}}, "conductivity_over_relaxation_time_1e18_per_ohm_m_s": {"300 K": [0.048, 0.48, 4.5, null], "600 K": [0.046, 0.45, 4.3, 28], "900 K": [0.043, 0.43, 4.1, 25]}, "conductivity_over_relaxation_time_by_axis_1e18_per_ohm_m_s": {"best conducting": {"300 K": [0.055, 0.54, 5.2, null], "600 K": [0.052, 0.52, 5.0, 32], "900 K": [0.049, 0.49, 4.7, 29]}, "second": {"300 K": [0.05, 0.5, 4.7, null], "600 K": [0.048, 0.48, 4.6, 31], "900 K": [0.045, 0.45, 4.3, 28]}, "third": {"300 K": [0.039, 0.39, 3.6, null], "600 K": [0.036, 0.36, 3.4, 21], "900 K": [0.034, 0.34, 3.2, 19]}}, "fermi_level_above_the_conduction_band_bottom_eV": {"300 K": [-0.06, 0.01, 0.13, null], "600 K": [-0.18, -0.05, 0.11, 0.49], "900 K": [-0.32, -0.14, 0.08, 0.46]}, "conductivity_mass_in_electron_masses": {"300 K": [0.59, 0.59, 0.63, null], "600 K": [0.62, 0.62, 0.65, 1.0], "900 K": [0.66, 0.66, 0.69, 1.1]}, "seebeck_mass_in_electron_masses": {"300 K": [0.58, 0.58, 0.59, null], "600 K": [0.59, 0.59, 0.59, 0.47], "900 K": [0.59, 0.59, 0.59, 0.52]}, "highest_power_factor_over_relaxation_time_1e10_W_per_m_K2_s": {"300 K": 3.1, "600 K": 8.5, "900 K": 14}, "doping_at_that_power_factor_per_cm3": {"300 K": 4e+19, "600 K": 1e+20, "900 K": 2e+20}, "seebeck_coefficient_at_that_power_factor_microvolt_per_K": {"300 K": -132, "600 K": -137, "900 K": -152}, "gap_of_these_bands_eV": 6.98}, "ground_state": {"method": "r²SCAN", "program": "dft", "energy_above_hull_meV_per_atom": 0, "magnetic_order": "none"}, "notes_on_the_results": {"notes": ["The bands are r²SCAN's, corrected by a fit to HSE06's own levels at 36 k-points. Near the edges the fit misses a point that is left out of it by about 3 meV, on average.", "The bands have a gap of 6.98 eV, against a gap of 5.87 eV in r²SCAN with spin–orbit coupling.", "Within 0.3 eV of their bottom, the conduction bands have minima at Γ (one valley).", "The sums count the calculated bands' states within 1.2 eV of the band edges, with BoltzTraP2's limit on the Fermi function's argument (fd._FD_XMAX) set to 60. For the second set, our script finds the mean squared velocity at each energy in bins of 0.005 meV, on up to eight randomly shifted k-meshes.", "BoltzTraP2 interpolated the bands from 380 k-points that symmetry leaves distinct, and misses further points near the edges by about 1 meV. The crystal's lattice planes lie up to 9.9 Å apart, so each k-point near a band edge was put on a line of 12 across the zone, at right angles to those planes. As a check, the sums were repeated with lines of half as many, and with a Fourier series that is smoother from one line to the next, each time with other random shifts. That changes the given tables of Seebeck coefficients and conductivities by 3% or less, with a coefficient's size taken as at least 86 μV/K and at most 500.", "A null Seebeck coefficient at one doping is where the Fermi level would lie over 0.5 eV beyond the gap, which wasn't calculated."]}, "run_times": {"this_property": ["r²SCAN+SOC single point with band energies, 5 runs (28 atoms, 30 k-points): from 13 s (bands at 6 k-points) to 51 s (bands at 70 k-points) on 16 vCPUs (AMD EPYC), summing to 2.3 min.", "Gaussian-process model of a hybrid's correction to the bands, 3 runs: 2 s each on 4 vCPUs (AMD EPYC), summing to 6 s.", "HSE06+SOC single point with band energies, 3 runs (28 atoms, 12 k-points, light settings): from 77 s to 3.4 min (both of those: bands at 9 k-points) on 32 vCPUs, summing to 6.3 min.", "r²SCAN+SOC single point with band energies, 4 runs (28 atoms, 30 k-points): from 1.8 min (bands at 66 k-points) to 3.8 min (bands at 67 k-points) on 16 vCPUs (Intel Xeon), summing to 9.8 min.", "BoltzTraP2, band interpolation and Boltzmann transport, 3 runs (28 atoms, 22 bands): from 28 s (380 irreducible k-points) to 34 s (236 irreducible k-points) on 4 vCPUs, summing to 93 s.", "BoltzTraP2, band interpolation and search for valleys (28 atoms, 22 bands, 121 irreducible k-points): 4 s on 4 vCPUs (AMD EPYC).", "Together these used 6.7 vCPU-hours."]}}